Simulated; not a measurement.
{"conductor": "CoSi (B20)", "space_group": "P2_13 (198)", "shape": "a free-standing (100) film with both faces ending in Co and Si that, as cut, lies 0.87 Å above the next layer, of Co and Si", "atoms_in_the_bare_cut's_repeat": "Co6Si6", "cover_on_the_upper_face": "N", "nominal_thickness_nm_at_r²SCAN's_lattice": 0.66, "series": ["The (100) films of CoSi (B20) with both faces ending in Co and Si that, as cut, lies 0.87 Å above the next layer, of Co and Si, with N on the upper face", "Covers on the 0.66 nm (100) film of CoSi (B20) with both faces ending in Co and Si that, as cut, lies 0.87 Å above the next layer, of Co and Si"], "about": "The ballistic conductance counts the channels that are open along the current, with the atoms at rest. It's the most that this perfect periodic structure could pass, with ideal contacts, and isn't a resistivity: a real line conducts far less once it's longer than a mean free path, and roughness can scatter its surface's states most.", "method": "Plane-wave PAW DFT in VASP, in r²SCAN, PBEsol and RPBE, at 450 eV, with the datasets N, Si and Co, about 13 Å of vacuum and no dipole correction. The structure is r²SCAN's, and in PBEsol and RPBE it's scaled evenly to that method's own bulk volume, without being relaxed again. The self-consistent run, which gives the work function, has a Gaussian smearing of 0.06 eV, and k-points that span 60 Å or more. In its fixed potential we took the bands and their slopes at 392 k-points in r²SCAN. Our own script then continued each level linearly across its cell of that mesh, found the chemical potential at 300 K, and averaged the number of open channels over the electrons' energies. The bulk's values are calculated likewise, along the same direction. The nominal thickness is that of a layer that holds the conductor's atoms at the bulk's mean volume for an atom. The adsorption energy is over the bare film and half of a molecule of N2, at 0 K and with no zero-point energy, so a negative one binds. 1 fΩ m² is 10⁻¹⁵ Ω m², and one quantum is 77.5 µS.", "structure_found_by": "It's a flat cut through the crystal. It keeps r²SCAN's bulk lattice along its plane, in the shortest repeat. PBEsol relaxed all its atoms, both as cut and from a shaken start with no symmetry. The shaken one ended no lower, to within 5 meV, so r²SCAN then relaxed the other. Longer repeats and other packings weren't searched, so it needn't be the lowest form, and a real film might reconstruct or break up. One N atom in each repeat was then set on the upper face at 6 places in turn, and the whole film was shaken and relaxed in PBEsol. Those ended up to 0.58 eV apart, and r²SCAN relaxed the lowest, in any symmetry that it nearly had and that cost it no energy. It did the same for the next that was over 0.02 eV higher, and this is the lower of the two. Other coverages, other orders and starts beneath the face weren't tried. The cover has one atom in each repeat of the bare film, or 5.2 per nm². It's perfectly ordered, so it changes the bands but scatters nothing. Its atoms lie 4.4 Å apart, in rows that are 4.4 Å apart and run at 0° to [010] and 90° to [001]. r²SCAN's relaxation has 0.1 eV of smearing, and k-points that span 40 Å or more. With those it also tried a start with parallel moments and one with mixed signs. The cell is 0.263 eV lower with moments, so it was relaxed again with them, and the other methods start from those. Each method's final run also started from larger moments, whose state is taken, with no further relaxation, if it's over 3 meV lower. Another magnetic order may be lower still. The bare film, with which it's compared, is magnetic.", "tests": "Our sums gave free electrons' exact conductance within 1% in one, two and three dimensions, but they can miscount at a node or a small gap, usually upwards, unless the mesh there is very fine. Several metals' bulk conductances are within about 1% of those that a second code, our DFT code, gave by another method, and CoSi's and CuAl2's within 3%. A finer mesh moved most tested bulks' by at most about 1%. In seven films, of Cu, Ru, Mo, NiAl, MoP, CoSi and NbAs, a cutoff of 600 eV, 5 Å more vacuum, denser k-points or a finer mesh for the bands moved r²SCAN's conductance by at most 1.1%, its excess energy by 0.4% and its work function by 0.03 eV (0.7%). ", "lab_check": "The conductance hasn't been checked against measurements. The work functions missed our check, on 24 clean faces of ten elements, in films of 1.5 nm or more, against Derry, Kern and Worth's recommended values (as arXiv:1902.07811 quotes them). On average r²SCAN's were 0.28 eV (5.9%) off, PBEsol's 0.20 eV (4.2%) and RPBE's 0.41 eV (8.7%), mostly too low, where our mark was 5%. Their changes between faces were 38 to 43% off, against a mark of 35%, though about 89% had the right sign.", "doubts": ["Some of these results are doubtful; see the notes after them."], "results": {"r²SCAN": {"ballistic_conductance_along": {"[010]": {"in_quanta_of_2e2_over_h_per_nm_of_width": 2.25, "per_area_of_the_cross_section_per_fOhm_m2": 0.265, "the_bulk's_per_fOhm_m2": 0.0657, "over_the_bulk's": 4.04, "over_the_bare_film's": 0.653, "quanta_with_the_chemical_potential_shifted_by_eV": {"-0.2": 2.52, "-0.1": 2.43, "+0.1": 2.25, "+0.2": 2.61}, "percent_in_the_up_spin": 72, "conductivity_over_the_bulk's_if_all_states_had_one_lifetime": 5.81}, "[001]": {"in_quanta_of_2e2_over_h_per_nm_of_width": 2.12, "per_area_of_the_cross_section_per_fOhm_m2": 0.25, "the_bulk's_per_fOhm_m2": 0.0657, "over_the_bulk's": 3.81, "over_the_bare_film's": 0.662, "quanta_with_the_chemical_potential_shifted_by_eV": {"-0.2": 1.94, "-0.1": 2.2, "+0.1": 1.93, "+0.2": 2.07}, "percent_in_the_up_spin": 78, "conductivity_over_the_bulk's_if_all_states_had_one_lifetime": 4.94}}, "density_of_states_at_the_chemical_potential_per_eV_and_atom_of_the_conductor": 0.308, "the_bulk's_density_of_states": 0.141, "mean_of_the_two_faces'_work_functions_eV": 4.84, "adsorption_energy_eV_per_atom": -0.07, "moments_in_the_atoms'_spheres_muB": {"least": -0.04, "most": 0.85, "sum": 3.61}}, "PBEsol": {"lengths_scaled_by": 1.0007, "ballistic_conductance_along": {"[010]": {"in_quanta_of_2e2_over_h_per_nm_of_width": 2.5, "per_area_of_the_cross_section_per_fOhm_m2": 0.294, "the_bulk's_per_fOhm_m2": 0.0757, "over_the_bulk's": 3.89, "over_the_bare_film's": 0.733, "quanta_with_the_chemical_potential_shifted_by_eV": {"-0.2": 1.06, "-0.1": 2.41, "+0.1": 2.49, "+0.2": 2.53}, "percent_in_the_up_spin": 46, "conductivity_over_the_bulk's_if_all_states_had_one_lifetime": 2.51}, "[001]": {"in_quanta_of_2e2_over_h_per_nm_of_width": 2.38, "per_area_of_the_cross_section_per_fOhm_m2": 0.28, "the_bulk's_per_fOhm_m2": 0.0757, "over_the_bulk's": 3.7, "over_the_bare_film's": 0.692, "quanta_with_the_chemical_potential_shifted_by_eV": {"-0.2": 1.03, "-0.1": 2.44, "+0.1": 2.21, "+0.2": 2.32}, "percent_in_the_up_spin": 52, "conductivity_over_the_bulk's_if_all_states_had_one_lifetime": 2.33}}, "density_of_states_at_the_chemical_potential_per_eV_and_atom_of_the_conductor": 0.796, "the_bulk's_density_of_states": 0.159, "mean_of_the_two_faces'_work_functions_eV": 4.88, "adsorption_energy_eV_per_atom": 0.04, "moments_in_the_atoms'_spheres_muB": {"least": -0.01, "most": 0.33, "sum": 0.82}}, "RPBE": {"lengths_scaled_by": 1.0161, "ballistic_conductance_along": {"[010]": {"in_quanta_of_2e2_over_h_per_nm_of_width": 2.06, "per_area_of_the_cross_section_per_fOhm_m2": 0.239, "the_bulk's_per_fOhm_m2": 0.0754, "over_the_bulk's": 3.17, "over_the_bare_film's": 0.831, "quanta_with_the_chemical_potential_shifted_by_eV": {"-0.2": 1.84, "-0.1": 1.74, "+0.1": 3.12, "+0.2": 2.87}, "percent_in_the_up_spin": 43, "conductivity_over_the_bulk's_if_all_states_had_one_lifetime": 2.4}, "[001]": {"in_quanta_of_2e2_over_h_per_nm_of_width": 1.79, "per_area_of_the_cross_section_per_fOhm_m2": 0.208, "the_bulk's_per_fOhm_m2": 0.0754, "over_the_bulk's": 2.76, "over_the_bare_film's": 0.809, "quanta_with_the_chemical_potential_shifted_by_eV": {"-0.2": 1.7, "-0.1": 1.89, "+0.1": 2.71, "+0.2": 2.93}, "percent_in_the_up_spin": 43, "conductivity_over_the_bulk's_if_all_states_had_one_lifetime": 1.86}}, "density_of_states_at_the_chemical_potential_per_eV_and_atom_of_the_conductor": 0.752, "the_bulk's_density_of_states": 0.172, "mean_of_the_two_faces'_work_functions_eV": 4.66, "adsorption_energy_eV_per_atom": 0.45, "moments_in_the_atoms'_spheres_muB": {"least": -0.02, "most": 0.53, "sum": 1.38}}, "PBEsol+SOC": {"no_result": "It's magnetic in PBEsol, and we added spin–orbit coupling only where there are no moments."}}, "agreement_on_the_conductance_per_area": {"[010]": {"range_across_methods_as_percent_of_their_mean": 21, "it_is": "above the bulk's in every method"}, "[001]": {"range_across_methods_as_percent_of_their_mean": 29, "it_is": "above the bulk's in every method"}}, "inside_the_film": {"about": "In r²SCAN. The shares of the conductance along [010] weigh each state by its projections on the atoms' spheres, which favour d orbitals.", "layers": 12, "spacings_of_the_top_layers_in_the_bulk_and_here_A": [[0.047, -0.106], [0.821, 0.751], [0.047, 0.2]], "the_cover": {"atoms_per_nm2": 5.2, "height_over_the_conductor's_highest_atom_A": 0.52, "bonds_within_1.25_times_its_shortest_A": {"Si": [1.7, 1.77], "Co": [2.07]}, "percent_of_the_conductance": 3.2}, "percent_of_the_conductance_by_layer_from_the_top": [["Co", 11.1], ["Si", 2.3], ["Si", 1.3], ["Co", 15.0], ["Co", 9.4], ["Si", 1.5], ["Si", 1.2], ["Co", 11.2], ["Co", 23.3], ["Si", 3.0], ["Si", 2.0], ["Co", 15.5]]}, "structure_in_r²SCAN": {"repeat_A": [[4.3833, 0.0, 0.0], [0.0, 4.3833, 0.0]], "currents'_directions": {"[010]": [1.0, 0.0, 0.0], "[001]": [0.0, 1.0, 0.0]}, "atoms_A": [["Co", 5.016, 5.008, 7.628], ["Si", 5.848, 2.832, 7.603], ["Si", 7.209, 5.077, 8.202], ["Co", 3.694, 2.846, 8.489], ["Co", 5.945, 3.792, 9.776], ["Si", 5.058, 5.93, 9.748], ["Si", 3.685, 3.769, 10.572], ["Co", 7.167, 6.004, 10.64], ["Co", 5.021, 5.059, 11.909], ["Si", 5.816, 2.857, 12.109], ["Si", 7.389, 5.231, 12.86], ["Co", 3.675, 2.892, 12.754], ["N", 2.009, -0.43, 13.38]], "their_moments_muB": [0.85, -0.03, -0.01, 0.28, 0.55, -0.03, -0.02, 0.63, 0.62, -0.02, -0.04, 0.83, -0.01]}, "notes_on_the_results": {"doubts": ["It has moments in r²SCAN, unlike the bulk in these runs. r²SCAN tends to overestimate a metal's moments, so they may be too large or spurious.", "The methods differ by over half on the largest moment, which is part of their spread.", "In RPBE the conductance changes by over half within 0.1 eV of the chemical potential, so a small error in the levels would move it much."]}, "run_times": ["r²SCAN relaxation of a bulk crystal, in VASP, 2 runs (8 atoms): 38 to 70 s each on 16 vCPUs (AMD EPYC).", "r²SCAN bands of a bulk crystal, in VASP (8 atoms): 986 s on 32 vCPUs (Intel Xeon).", "PBEsol relaxation of a bulk crystal, in VASP, 2 runs (8 atoms): 15 to 37 s each on 16 vCPUs (AMD EPYC).", "PBEsol bands of a bulk crystal, in VASP (8 atoms): 560 s on 32 vCPUs (AMD EPYC).", "RPBE relaxation of a bulk crystal, in VASP, 2 runs (8 atoms): 25 to 71 s each on 16 vCPUs (AMD EPYC).", "RPBE bands of a bulk crystal, in VASP (8 atoms): 476 s on 32 vCPUs (Intel Xeon).", "PBEsol bands with spin–orbit coupling of a bulk crystal, in VASP (8 atoms): 2,521 s on 32 vCPUs (AMD EPYC).", "PBEsol relaxation of a film, in VASP, 10 runs (12 to 13 atoms): 85 to 1,343 s each on 16 vCPUs (AMD EPYC, Intel Xeon).", "r²SCAN relaxation of a film, in VASP, 6 runs (12 to 13 atoms): 258 to 1,468 s each on 16 vCPUs (AMD EPYC, Intel Xeon).", "r²SCAN single point of a film, in VASP, 9 runs (12 to 13 atoms): 595 to 2,004 s each on 16 vCPUs (AMD EPYC, Intel Xeon).", "r²SCAN bands of a film, in VASP, 2 runs (12 to 13 atoms): 2,216 to 5,120 s each on 16 vCPUs (AMD EPYC).", "r²SCAN single point of a bulk crystal, in VASP (8 atoms): 175 s on 16 vCPUs (AMD EPYC).", "PBEsol bands of a film, in VASP, 2 runs (12 to 13 atoms): 984 to 1,751 s each on 16 vCPUs (AMD EPYC).", "PBEsol single point of a film, in VASP, 3 runs (12 to 13 atoms): 279 to 939 s each on 16 vCPUs (AMD EPYC, Intel Xeon).", "PBEsol single point of a bulk crystal, in VASP (8 atoms): 135 s on 16 vCPUs (Intel Xeon).", "RPBE bands of a film, in VASP, 2 runs (12 to 13 atoms): 1,330 to 3,006 s each on 16 vCPUs (AMD EPYC).", "RPBE single point of a film, in VASP, 3 runs (12 to 13 atoms): 290 to 1,253 s each on 16 vCPUs (AMD EPYC, Intel Xeon).", "RPBE single point of a bulk crystal, in VASP (8 atoms): 84 s on 16 vCPUs (AMD EPYC).", "PBEsol relaxation of a film, in VASP, which ended unfinished (13 atoms): 1,894 s on 16 vCPUs (Intel Xeon).", "r²SCAN relaxation of a film, in VASP, which ended unfinished, 2 runs (13 atoms): 2,709 to 3,474 s each on 16 vCPUs (AMD EPYC).", "r²SCAN relaxation of a molecule, in VASP, 2 runs (2 atoms): 21 to 35 s each on 16 vCPUs (AMD EPYC).", "r²SCAN single point of a molecule, in VASP (2 atoms): 20 s on 16 vCPUs (AMD EPYC).", "PBEsol relaxation of a molecule, in VASP, 2 runs (2 atoms): 8 to 25 s each on 16 vCPUs (AMD EPYC, Intel Xeon).", "PBEsol single point of a molecule, in VASP (2 atoms): 11 s on 16 vCPUs (AMD EPYC).", "RPBE relaxation of a molecule, in VASP, 2 runs (2 atoms): 7 to 18 s each on 16 vCPUs (AMD EPYC, Intel Xeon).", "RPBE single point of a molecule, in VASP (2 atoms): 19 s on 16 vCPUs (AMD EPYC)."]}